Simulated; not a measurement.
{"series": "Zn adatoms on θ-TaN(0001), with different endings", "what_changes": "the surface's ending", "about": "These values are gathered from the members' own records, and the series may have further members that aren't given here. A pair of members is compared in the methods that have both. The methods disagree on it if two put it in opposite orders, each by more than any stated margin, and it's otherwise too close to tell if one is within that margin. Signs are counted likewise. A percentage is null where the mean size is within the margin. Agreement between methods doesn't show that they're right.", "quantities": [{"quantity": "barrier for hopping, in the easiest direction, in eV", "methods_and_checks": ["Plane-wave PAW in the DFT code. Sites and paths were searched on a learned potential that was corrected to each member's first method, and were converged in every semilocal one, while any hybrid's values are single points. A barrier for hopping is the highest saddle on the lowest route that was found from the adatom's lowest site to a copy of it, less that site's energy. On flat faces, mostly of metals, r²SCAN+rVV10's barriers have a median error of 26% against 87 measurements, which misses our mark of 20%. Only 9 of them weren't on metals."], "members": [{"member": "bare θ-TaN(0001), ending in Ta", "note": "Its own record lists a doubt.", "rev-vdW-DF2": 0.227, "r²SCAN+rVV10": 0.259, "RPBE": 0.207}, {"member": "θ-TaN(0001), with a full layer of NH in the places of the next N", "note": "Its own record lists a doubt, and the adatom is only metastable on the surface. The search's lowest site opens no bond of the surface's caps. A separate start, with the atom inside one of the surface's bonds to H, ended with one N–H bond open, 0.07 eV lower in rev-vdW-DF2. So any barriers are those of a metastable adatom (though in RPBE the search's site stays the lower), and the barrier to that reaction wasn't calculated. Any adsorption energy in this series is that of the opened structure in rev-vdW-DF2 and r²SCAN+rVV10, and otherwise the site's.", "rev-vdW-DF2": 0.01, "RPBE": 0.0}]}, {"quantity": "adsorption energy, in eV", "methods_and_checks": ["Plane-wave PAW in the DFT code. Sites and paths were searched on a learned potential that was corrected to each member's first method, and were converged in every semilocal one, while any hybrid's values are single points. An adsorption energy is from the clean slab and the free atom, and is negative where the atom binds. Against 26 measured adsorption energies of metal atoms, nearly all on metals, r²SCAN+rVV10's median error is 26% (0.53 eV; always guessing the measured median gives 15%), and it binds too strongly in 21. That misses our mark of 10%."], "members": [{"member": "bare θ-TaN(0001), ending in Ta", "note": "Its own record lists a doubt.", "rev-vdW-DF2": -1.71, "r²SCAN+rVV10": -2.265, "RPBE": -1.399}, {"member": "θ-TaN(0001), with a full layer of NH in the places of the next N", "note": "Its own record lists a doubt, and the adatom is only metastable on the surface. The search's lowest site opens no bond of the surface's caps. A separate start, with the atom inside one of the surface's bonds to H, ended with one N–H bond open, 0.07 eV lower in rev-vdW-DF2. So any barriers are those of a metastable adatom (though in RPBE the search's site stays the lower), and the barrier to that reaction wasn't calculated. Any adsorption energy in this series is that of the opened structure in rev-vdW-DF2 and r²SCAN+rVV10, and otherwise the site's.", "rev-vdW-DF2": -0.239, "r²SCAN+rVV10": -0.802, "RPBE": -0.018}], "agreement": {"margin": 0.02, "all methods": {"on_each_member's_sign": {"agree": 1, "disagree": 0, "too_close_to_tell": 1}, "on_each_pair's_order": {"agree": 1, "disagree": 0}}, "r²SCAN+rVV10 against rev-vdW-DF2": {"on_each_member's_sign": {"agree": 2, "disagree": 0}, "on_each_pair's_order": {"agree": 1, "disagree": 0}, "mean_difference": -0.559, "mean_absolute_difference_as_percent_of_the_mean_size": 57.4, "mean_absolute_difference_in_changes_between_members_as_percent_of_their_mean_size": 0.5}, "RPBE against rev-vdW-DF2": {"on_each_member's_sign": {"agree": 1, "disagree": 0, "too_close_to_tell": 1}, "on_each_pair's_order": {"agree": 1, "disagree": 0}, "mean_difference": 0.266, "mean_absolute_difference_as_percent_of_the_mean_size": 27.3, "mean_absolute_difference_in_changes_between_members_as_percent_of_their_mean_size": 6.1}}}]}